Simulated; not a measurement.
{"formula": "CaGa2(SeO3)4", "space_group": "P-1", "property": "band gap under pressure", "method": {"name": "r²SCAN, from cells of slightly less and more volume with the shape and atoms relaxed, at 0 K", "program": "dft", "known_error": "In our tests of r²SCAN on nine mostly stiff crystals without moments, the gap's dE/d ln V was on average 1.0 eV from the measured one and its dE/dP 7 meV per GPa, though a soft crystal's error per GPa can be many times that."}, "notes": ["The remaining notes are on the crystal's structure and ground state.", "The gap in r²SCAN is typically 20 to 30% too narrow, by our tests."], "values": {"gap_slope_with_pressure_meV_per_GPa": -21.2, "gap_slope_with_log_volume_eV": 1.31, "least_direct_gap_slope_with_log_volume_eV": 1.32, "hydrostatic_bulk_modulus_GPa": 61.6}, "structure": {"cell": {"a": 5.108, "b": 6.839, "c": 14.503, "alpha": 85.51, "beta": 88.85, "gamma": 83.54}, "sites": [["Ca", "2i", 0.0748, 0.001, 0.2497], ["Ga", "1a", 0, 0, 0], ["Ga", "1b", 0, 0, 0.5], ["Ga", "2i", 0.4615, 0.4969, 0.2506], ["Se", "2i", 0.0379, 0.4459, 0.8798], ["Se", "2i", 0.0408, 0.5534, 0.6195], ["Se", "2i", 0.4593, 0.1897, 0.5898], ["Se", "2i", 0.4815, 0.1905, 0.0883], ["O", "2i", 0.0055, 0.2823, 0.972], ["O", "2i", 0.0783, 0.7132, 0.5264], ["O", "2i", 0.1041, 0.6597, 0.2084], ["O", "2i", 0.1825, 0.6582, 0.7082], ["O", "2i", 0.1968, 0.0573, 0.6106], ["O", "2i", 0.2145, 0.9339, 0.887], ["O", "2i", 0.2892, 0.4016, 0.3609], ["O", "2i", 0.2937, 0.0005, 0.4125], ["O", "2i", 0.3005, 0.9955, 0.0845], ["O", "2i", 0.3709, 0.4081, 0.8613], ["O", "2i", 0.3815, 0.2466, 0.1982], ["O", "2i", 0.4926, 0.7594, 0.2987]], "relaxed_in": "r²SCAN", "starting_structure": "a guess, made by putting other elements into another crystal's structure, and relaxing or resizing it with learned potentials"}, "ground_state": {"method": "r²SCAN", "program": "dft", "energy_above_hull_meV_per_atom": 0, "band_gap_eV": 4.68, "magnetic_order": "none"}, "notes_on_the_results": {"notes": ["With 2% less and more volume (steps of 0.02 in ln V), and the shape and atoms relaxed, the pressure changes by +1.29 and −1.17 GPa, which is a bulk modulus of 61.6 GPa. Each 1% of volume changes a by 0.17%, b by 0.46% and c by 0.34%, and the angles too.", "The r²SCAN gap changes by −29 meV when squeezed and by +24 meV when stretched, so dE/d ln V is 1.31 eV and dE/dP is −21.2 meV per GPa.", "The least direct gap changes by −28 meV when squeezed and by +24 meV when stretched, so its dE/d ln V is 1.32 eV and its dE/dP is −21.4 meV per GPa."]}, "run_times": {"this_property": ["r²SCAN relaxation in a fixed cell, 9 runs (38 atoms, 80 k-points): from 65 s (5 steps) to 2.9 min (6 steps) on 16 vCPUs, summing to 18 min.", "r²SCAN single point with band energies, 3 runs (38 atoms, 24 k-points, bands at 57 k-points): 34 to 54 s each on 16 vCPUs (Intel Xeon), summing to 2.1 min.", "Together these used 5.2 vCPU-hours."]}}